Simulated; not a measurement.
{"formula": "CsBF4", "space_group": "Pnma", "property": "Seebeck coefficient against doping and temperature", "of": {"carriers": "electrons"}, "method": {"name": "Boltzmann equation at a constant relaxation time, on HSE06's bands with spin–orbit coupling, as our own script fitted them to its levels and r²SCAN's", "program": "The DFT code and BoltzTraP2 26.3.1", "known_error": "In our only tests with gaps over 1 eV in r²SCAN, on three oxides and TiCoSb, whose gaps reach 2.2 eV, it fell short of all 14 measured coefficients, typically by a third. Our checks add no k-points between the lines that a note describes, so a value can occasionally be off by several times what they show, above all where many bands cross near an edge, as in a supercell."}, "notes": ["Each mass is that of one parabolic band with as many electrons and the same conductivity or Seebeck coefficient.", "The values without an axis are for grains of all orientations side by side.", "While one sign of carrier conducts, the coefficient depends on how the relaxation time changes with energy, and not on its length. The second set of values has scattering in proportion to the density of states, which in doped crystals missed measurements by more, nearly always falling short, and sometimes had the wrong sign.", "The highest power factor is sought among the dopings of 10¹⁷ to 10²¹ per cm³ that give the coefficient the carriers' own sign, and leave the Fermi level within 0.5 eV of the gap.", "Doping only moves the Fermi level in the static crystal's bands, which is crude at 10²¹ per cm³. Phonon drag and polarons are left out, and whether the crystal can be so doped or so heated isn't calculated.", "The remaining notes are on the crystal's structure and ground state.", "The gap of a halide in r²SCAN is typically 25 to 35% too narrow, by our tests."], "caution": "The crystal's structure or ground state is in some doubt; see the notes after the results.", "values": {"net_doping_per_cm3": [1e+18, 1e+19, 1e+20, 1e+21], "seebeck_coefficient_microvolt_per_K": {"300 K": [-416, -224, -74, null], "600 K": [-505, -309, -132, null], "900 K": [-558, -361, -175, null]}, "seebeck_coefficient_with_scattering_by_density_of_states_microvolt_per_K": {"300 K": [-372, -184, -50, null], "600 K": [-460, -265, -96, null], "900 K": [-511, -314, -133, null]}, "seebeck_coefficient_by_axis_microvolt_per_K": {"a": {"300 K": [null, null, -73, null], "600 K": [-505, -309, -132, null], "900 K": [-558, -361, -175, null]}, "b": {"300 K": [-416, -224, -74, null], "600 K": [-506, -310, -133, null], "900 K": [-559, -362, -176, null]}, "c": {"300 K": [null, -224, -74, null], "600 K": [-505, -309, -132, null], "900 K": [-558, -361, -176, null]}}, "conductivity_over_relaxation_time_1e18_per_ohm_m_s": {"300 K": [0.051, 0.51, 5.0, null], "600 K": [0.05, 0.5, 4.9, null], "900 K": [0.049, 0.49, 4.8, null]}, "conductivity_over_relaxation_time_by_axis_1e18_per_ohm_m_s": {"a": {"300 K": [null, null, 4.8, null], "600 K": [0.048, 0.48, 4.7, null], "900 K": [0.047, 0.47, 4.6, null]}, "b": {"300 K": [0.053, 0.53, 5.2, null], "600 K": [0.052, 0.52, 5.1, null], "900 K": [0.051, 0.51, 5.0, null]}, "c": {"300 K": [null, 0.51, 5.0, null], "600 K": [0.05, 0.5, 4.9, null], "900 K": [0.049, 0.49, 4.8, null]}}, "fermi_level_above_the_conduction_band_bottom_eV": {"300 K": [-0.06, 0.01, 0.13, null], "600 K": [-0.18, -0.05, 0.12, null], "900 K": [-0.31, -0.13, 0.09, null]}, "conductivity_mass_in_electron_masses": {"300 K": [0.55, 0.55, 0.57, null], "600 K": [0.56, 0.56, 0.57, null], "900 K": [0.57, 0.57, 0.59, null]}, "seebeck_mass_in_electron_masses": {"300 K": [0.55, 0.55, 0.55, null], "600 K": [0.55, 0.55, 0.55, null], "900 K": [0.55, 0.55, 0.55, null]}, "highest_power_factor_over_relaxation_time_1e10_W_per_m_K2_s": {"300 K": 3.1, "600 K": 8.6, "900 K": 15}, "doping_at_that_power_factor_per_cm3": {"300 K": 4e+19, "600 K": 1e+20, "900 K": 2e+20}, "seebeck_coefficient_at_that_power_factor_microvolt_per_K": {"300 K": -129, "600 K": -134, "900 K": -133}, "gap_of_these_bands_eV": 10.03}, "structure": {"cell": {"a": 9.73, "b": 5.702, "c": 7.653}, "sites": [["Cs", "4c", 0.1967, 0.25, 0.1559], ["B", "4c", 0.0406, 0.25, 0.7047], ["F", "4c", 0.1237, 0.25, 0.556], ["F", "4c", 0.4013, 0.25, 0.8405], ["F", "8d", 0.0693, 0.0494, 0.806]], "relaxed_in": "r²SCAN", "starting_structure": "a measured one from the Crystallography Open Database"}, "ground_state": {"method": "r²SCAN", "program": "dft", "energy_above_hull_meV_per_atom": 0, "magnetic_order": "none"}, "notes_on_the_results": {"notes": ["The bands are r²SCAN's, corrected by a fit to HSE06's own levels at 36 k-points. Near the edges the fit misses a point that is left out of it by about 1 meV, on average.", "The bands have a gap of 10.03 eV, against a gap of 8.71 eV in r²SCAN with spin–orbit coupling.", "Within 0.3 eV of their bottom, the conduction bands have minima at Γ (one valley).", "The sums count the calculated bands' states within 1.2 eV of the band edges, with BoltzTraP2's limit on the Fermi function's argument (fd._FD_XMAX) set to 60. For the second set, our script finds the mean squared velocity at each energy in bins of 0.005 meV, on up to eight randomly shifted k-meshes.", "BoltzTraP2 interpolated the bands from 219 k-points that symmetry leaves distinct, and misses further points near the edges by about 2 meV. The crystal's lattice planes lie up to 9.7 Å apart, so each k-point near a band edge was put on a line of 12 across the zone, at right angles to those planes. As a check, the sums were repeated with lines of half as many, and with a Fourier series that is smoother from one line to the next, each time with other random shifts. That changes the given tables of Seebeck coefficients and conductivities by 5% or less, with a coefficient's size taken as at least 86 μV/K and at most 500. Any that it changes by over 5%, or doesn't give, is null, as is an axis's coefficient wherever its conductivity is. So is any mass or power factor that rests on one, or itself changes by over 10%, or whose best doping isn't settled.", "A Seebeck coefficient is also null where the Fermi level would lie over 0.5 eV beyond the gap, which wasn't calculated.", "The remaining notes are on the crystal's structure and ground state.", "Learned potentials relaxed some other structures of this formula and put them higher, and DFT didn't calculate them, so one may still be lower."]}, "run_times": {"this_property": ["r²SCAN+SOC single point with band energies, 4 runs (24 atoms, 24 k-points): from 8 s (bands at 6 k-points) to 1.9 min (bands at 61 k-points) on 16 vCPUs, summing to 3.3 min.", "Gaussian-process model of a hybrid's correction to the bands, 3 runs: 2 s each on 4 vCPUs (AMD EPYC), summing to 6 s.", "HSE06+SOC single point with band energies, 3 runs (24 atoms, 12 k-points, light settings): from 1.8 min (bands at 9 k-points) to 2.0 min (bands at 12 k-points) on 32 vCPUs (Intel Xeon), summing to 5.9 min.", "r²SCAN+SOC single point with band energies, 2 runs (24 atoms, 24 k-points): 54 s (bands at 75 k-points) and 1.8 min (bands at 76 k-points) on 16 vCPUs (Intel Xeon).", "BoltzTraP2, band interpolation and Boltzmann transport, 3 runs (24 atoms, 26 bands): from 33 s (219 irreducible k-points) to 34 s (151 irreducible k-points) on 4 vCPUs (Intel Xeon), summing to 1.7 min.", "BoltzTraP2, band interpolation and search for valleys (24 atoms, 26 bands, 74 irreducible k-points): 2 s on 4 vCPUs (Intel Xeon).", "Together these used 4.9 vCPU-hours."]}}